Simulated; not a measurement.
{"formula": "Y2NCl3", "space_group": "Pbcn", "property": "relaxed structure and formation energy", "method": {"name": "r²SCAN", "program": "dft", "known_error": "On oxides and halides in our tests, it missed measured formation enthalpies by 0.07 eV per atom and volumes by 1% on average. Its competing phases and elements may have used one too. Put on one zero, their energies agreed within 0.13 meV per atom in nine of ten, but about one magnetic run in fifty ended in another state."}, "notes": ["A learned potential took the relaxation's first steps, and DFT finished it. No distortion of lower symmetry was looked for, except any that an order of spins or orbitals brings, so the crystal may be unstable against one.", "The hull is built from a list of measured and predicted phases of these elements, in the same method. Most of those were relaxed by a learned potential and then loosely by DFT, which in a few left the potential's cell as it was.", "In our tests the cohesive energies of 22 transition metals missed by 0.4 eV per atom on average, and a compound carries its elements' errors in proportion.", "A label such as Cl1 counts that element's sites, in the structure's order.", "The formation energy is relative to hcp Y (ferromagnetic in r²SCAN, unlike the real metal; the moments lower that metal by about 40 meV per Y atom), N₂ molecules and Cl₂ molecules.", "The gap of a halide in r²SCAN is typically 25 to 35% too narrow, by our tests."], "structure": {"cell": {"a": 12.832, "b": 6.686, "c": 6.115}, "sites": [["Y", "8d", 0.0915, 0.1706, 0.0086], ["N", "4c", 0, 0.9869, 0.25], ["Cl", "4c", 0, 0.4922, 0.25], ["Cl", "8d", 0.2236, 0.1345, 0.3865]], "relaxed_in": "r²SCAN", "before_relaxation": {"source": "a calculated one from the Materials Cloud three-dimensional crystals database, as copied in the data set Massive Atomic Diversity", "space_group": "Pbcn", "cell": {"a": 12.734, "b": 6.589, "c": 6.041}, "sites": [["Y", "8d", 0.0917, 0.1723, 0.0079], ["N", "4c", 0, 0.9886, 0.25], ["Cl", "4c", 0, 0.4963, 0.25], ["Cl", "8d", 0.2228, 0.1343, 0.3848]]}}, "values": {"formation_energy_eV_per_atom": -2.461, "energy_above_hull_meV_per_atom": 0, "cohesive_energy_eV_per_atom": 5.28, "band_gap_eV": 4.09, "gap_is_direct": true, "least_direct_gap_eV": 4.09, "density_g_per_cm3": 3.77, "volume_Å3_per_atom": 21.86, "magnetic_order": "none", "dimensions_of_bonding": 3, "is_polar": false, "nearest_neighbours_Å": {"Y–N": 2.23, "Y–Cl": 2.76}, "neighbours": {"Y": "2 N at 2.23 and 2.25 Å (86° apart) and 5 Cl at 2.76 to 2.99 Å", "N": "4 Y (2 at 2.23 and 2 at 2.25 Å)", "Cl1": "4 Y (2 at 2.86 and 2 at 2.99 Å)", "Cl2": "3 Y (1 at 2.76, 1 at 2.81 and 1 at 2.88 Å)"}, "shortest_distances_of_other_pairs_Å": {"Y–Y": 3.27}, "lowest_mixture_of_other_formulas": [{"formula": "Y3NCl6", "space_group": "P-1", "share_of_atoms": 0.833, "formation_energy_eV_per_atom": -2.524, "structure_is_by_analogy": true}, {"formula": "YN", "space_group": "Fm-3m", "share_of_atoms": 0.167, "formation_energy_eV_per_atom": -1.959, "structure_is_from": "the Materials Project"}], "energy_above_that_mixture_meV_per_atom": -31}, "measured": ["Measured on Y2NCl3 (C2/m): volume 21.86 Å³/atom (diffraction)."], "notes_on_the_results": {"notes": ["Through its 2 N and 5 Cl, Y shares edges with 6 Y, and corners with 6 Y.", "Another structure of this formula, a measured one (COD 4344494) in space group C2/m, lies 5 meV per atom above the crystal, which counts as a tie, and its volume is about 5% larger.", "The relaxed crystal is itself among the listed phases, one built by analogy with a form of Gd₂NCl₃.", "No moments survive from a start with parallel spins.", "The band gap is direct, at Γ. The valence bands are as high at a point near k = (0, 0.25, 0), to within 0.01 eV. Here k is in the reciprocal axes of the conventional cell."]}, "run_times": {"relaxation_and_ground_state": ["The learned potential PET-MAD, first guess at the structure, which DFT may not use (24 atoms): 14 s on 4 vCPUs (AMD EPYC).", "r²SCAN single point (24 atoms, 18 k-points, spin-polarised): 25 s on 4 vCPUs (AMD EPYC).", "r²SCAN single point (24 atoms, 72 k-points): 11 s on 16 vCPUs (AMD EPYC).", "r²SCAN relaxation (24 atoms, 18 k-points, 5 steps): 11 s on 16 vCPUs (AMD EPYC).", "r²SCAN single point with band energies, 2 runs (24 atoms, 18 k-points): 9 s (bands at 23 k-points) and 14 s (bands at 59 k-points) on 16 vCPUs (AMD EPYC).", "r²SCAN single point with band energies (24 atoms, 18 k-points, bands at 6 k-points): 15 s on 4 vCPUs (AMD EPYC).", "Together these used 16 vCPU-minutes."]}}